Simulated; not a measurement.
{"formula": "Ga2AlN3", "space_group": "Imm2", "property": "lattice thermal conductivity", "of": {"temperature_K": 600}, "method": {"name": "the phonons' Boltzmann equation with three-phonon, four-phonon and isotope scattering, and wave-like tunnelling between branches, on forces from r²SCAN", "program": "The DFT code, phono3py 4.13 and FourPhonon 1.3, with our own scripts for the force constants", "known_error": "In our test of r²SCAN near 300 K on 44 crystals that are bonded in three dimensions, it lay typically 13% above single crystals' measured values and 50% above polycrystals', and one in ten was off by a factor of 2."}, "notes": ["Ga and Al are ordered here on sites with like surroundings, over which a real sample may mix them at random. The conductivity is the ordered model's. Scattering by disorder is left out, so the disordered alloy's may be several times lower, above all where it mixes unlike masses.", "The conductivity is a mean over directions, for the perfect lattice as it is at 0 K, whether or not that survives to this temperature.", "The force constants were fitted to the forces in 244 randomly displaced supercells, with Born charges found by perturbation theory with r²SCAN.", "The strongest bonds set the cubic forces' share, which says little of a loosely held atom.", "The carriers' medians are weighted by the heat that each mode carries, and that of the free path needn't be the product of the other two. These medians follow whichever modes still carry the heat, so more scattering can raise them.", "Branches are counted from the lowest at each wavevector.", "The phonons' mesh has 2,210 wavevectors, and a listed mode's share of the heat is that of all its equivalent wavevectors together. The modes nearest Γ also stand for the longer waves that the mesh misses, so their shares, and those of the lowest frequencies, depend on the mesh.", "The grains' walls are taken to scatter every phonon. The values by axis within one grain have the bulk crystal's tunnelling.", "An element's sites are numbered in the order in which the structure lists them.", "Wavevectors q are in the reciprocal axes of the conventional cell. After ≡ comes the shortest equivalent one.", "The remaining notes are on the crystal's structure and ground state.", "The gap in r²SCAN is typically 20 to 30% too narrow, by our tests."], "values": {"conductivity_W_per_m_K": 50, "conductivity_by_axis_W_per_m_K": {"a": 61, "b": 45, "c": 46}, "isotopically_pure_conductivity_W_per_m_K": 52, "conductivity_in_100_nm_grains_W_per_m_K": 23, "conductivity_by_axis_within_one_100_nm_grain_W_per_m_K": {"a": 32, "b": 18, "c": 20}, "frequency_below_which_heat_is_carried_in_100_nm_grains_cm-1": {"50%": 143, "90%": 288}, "percent_of_heat_by_the_lowest_three_branches_in_100_nm_grains": 72, "lattice_thermal_diffusivity_mm2_per_s": 15, "isochoric_heat_capacity_MJ_per_m3_K": 3.34, "heat_carriers": {"median_free_path_nm": 130, "median_speed_km_per_s": 4.6, "median_lifetime_ps": 28, "percent_of_heat_capacity_that_carries_half_the_heat": 1.4}, "frequency_below_which_heat_is_carried_cm-1": {"50%": 113, "90%": 241}, "percent_of_heat_by_frequency_cm-1": {"0 to 50": 12, "50 to 100": 30, "100 to 150": 32, "150 to 200": 13, "200 to 250": 3, "250 to 300": 5, "over 300": 4}, "percent_of_heat_by_branch": {"1": 34, "2": 28, "3": 24, "4": 3, "5": 2, "6": 2, "7 to 18": 7}, "modes_that_carry_the_most_heat": [{"branch": 3, "at": "q = (1/17, 1/5, 1/13)", "equivalent_wavevectors": 8, "frequency_cm-1": 91, "speed_km_per_s": 8.0, "lifetime_ps": 49, "percent_of_heat": 2.0}, {"branch": 3, "at": "q = (0, 0, 1/13)", "equivalent_wavevectors": 2, "frequency_cm-1": 43, "speed_km_per_s": 7.4, "lifetime_ps": 200, "percent_of_heat": 2.0}, {"branch": 3, "at": "q = (1/17, 1/5, 0)", "equivalent_wavevectors": 4, "frequency_cm-1": 70, "speed_km_per_s": 7.4, "lifetime_ps": 80, "percent_of_heat": 1.6}, {"branch": 3, "at": "q = (0, 1/5, 0)", "equivalent_wavevectors": 2, "frequency_cm-1": 60, "speed_km_per_s": 8.4, "lifetime_ps": 95, "percent_of_heat": 1.6}, {"branch": 3, "at": "q = (1/17, 0, 0)", "equivalent_wavevectors": 2, "frequency_cm-1": 54, "speed_km_per_s": 8.4, "lifetime_ps": 110, "percent_of_heat": 1.6}, {"branch": 1, "at": "q = (1/17, 1/5, 0)", "equivalent_wavevectors": 4, "frequency_cm-1": 49, "speed_km_per_s": 5.2, "lifetime_ps": 140, "percent_of_heat": 1.4}, {"branch": 1, "at": "q = (1/17, 1/5, 1/13)", "equivalent_wavevectors": 8, "frequency_cm-1": 42, "speed_km_per_s": 4.6, "lifetime_ps": 98, "percent_of_heat": 1.4}, {"branch": 1, "at": "q = (0, 0, 1/13)", "equivalent_wavevectors": 2, "frequency_cm-1": 31, "speed_km_per_s": 5.3, "lifetime_ps": 260, "percent_of_heat": 1.3}], "heat_capacity_weighted_anharmonic_linewidth_percent_of_frequency": 0.8, "cubic_forces_at_classical_thermal_displacements_percent_of_harmonic": 19, "four_phonon_percent_of_heat_carrying_phonons_scattering": 6, "tunnelling_percent_of_conductivity": 0}, "structure": {"cell": {"a": 3.151, "b": 9.453, "c": 4.451}, "sites": [["Ga", "4d", 0, 0.3341, 0], ["Al", "2a", 0, 0, 0.0011], ["N", "2b", 0, 0.5, 0.7377], ["N", "4d", 0, 0.1627, 0.7565]], "relaxed_in": "r²SCAN", "starting_structure": "a calculated one from the Alexandria database"}, "ground_state": {"method": "r²SCAN", "program": "dft", "energy_above_hull_meV_per_atom": 13, "magnetic_order": "none"}, "notes_on_the_results": {"notes": ["The conductivity would be 6% higher without four-phonon scattering, and 1% lower in the relaxation-time approximation.", "Our own correction for the longest sound waves, which phono3py's mesh samples poorly, gives 9% of the conductivity.", "By the fitted force constants, the lowest optical mode at Γ is 180 cm⁻¹, moving the atoms mostly along a, with 92% of its kinetic energy on Ga; and the lowest mode of the waves that double the cell, at the zone-boundary point q = (0, 0, 1) ≡ (0, 1, 0), is 111 cm⁻¹, moving the atoms mostly along a, with 87% of its kinetic energy on Ga and 13% on N (13% on N2).", "A separate calculation of its harmonic spectrum, by frozen waves, found no imaginary mode at its own wavevectors."]}, "run_times": {"this_property": ["Drawing of randomly displaced supercells: 2 s on 4 vCPUs (AMD EPYC).", "r²SCAN single point, 246 runs: from 3 s (18 atoms, 12 k-points) to 14 s (30 atoms, 12 k-points) on 4 vCPUs, summing to 23 min.", "r²SCAN single point, 2 runs (30 atoms, 32 k-points): 6 s each on 16 vCPUs (Intel Xeon).", "r²SCAN DFPT permittivity and Born charges with their ground state (6 atoms, 240 k-points, further k-points of its own for the field's response): 14 s on 4 vCPUs (Intel Xeon 6975P-C).", "phono3py and FourPhonon, phonon Boltzmann transport with three-phonon scattering and randomly sampled four-phonon processes, after a fit of force constants to given forces (6 atoms, 2,210 three-phonon q-points): 9.8 min on 16 vCPUs (AMD EPYC).", "Together these used 4.2 vCPU-hours."]}}